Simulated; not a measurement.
{"material": "amorphous Sc₀.₈Ga₀.₂O₁.₅ on GaN", "family": "amorphous insulators on GaN and silicon carbide", "design": {"channel": "GaN", "host": "Sc", "guest": "Ga", "share": 0.2, "nitrogen": 0}, "what": "one cell of amorphous Sc₀.₈Ga₀.₂O₁.₅", "formula": "Ga9Sc35O66", "method": "Quenched from the melt with the learned potential PET-MAD, which also gave the vibrations, and relaxed with its cell in r²SCAN (our DFT code). The gap with vibrations is from one snapshot, so its difference from the gap at rest is noisy. A gap is at Γ. It passes over one filled level for every 20 anions, and up to as many empty ones that are spread over fewer than ten atoms. Our DFT code is version 0.2.0, and VASP is version 6.6.1, in our patched build r10. PET-MAD gives forces in two ways, as the gradient of its energy and by a quicker direct prediction, which needn't agree with it. This cell was quenched with the gradient, and the glasses in the method's own check against measurements with the direct forces. The optical permittivity is from r²SCAN in VASP.", "check_against_measurements": {"summary": "Barriers for holes were compared with 18 photoemission values from three groups, mostly of simple oxides on GaN. A change of insulator within one group's values was 0.63 eV off, against 1.03 eV for predicting no change, but among the metal oxides alone it was hardly better than predicting no change. Barriers for electrons failed the same check (1.6 eV off, no better than no change), and oxynitrides, the interface's own dipole and the other properties are unchecked.", "properties": {"barrier for holes": {"bar": "missed, with an error in a change of 0.63 eV, where 0.5 was allowed and predicting no change gives 1.03", "least_change_taken_as_resolved": "0.65 eV"}}, "failed": {"barrier for electrons": "an error in a change of 1.63 eV, against a bar of 0.50 and 1.60 for predicting no change"}}, "known_limit": "Against 12 measured cases on GaN and SiC, ten of this method's conduction edges were within about 0.8 eV, as often high as low. MgO's was about 3 eV too low, and that of an oxide of Al and Ti 1.5 eV too high. So a change in the barrier for electrons between insulators was no better than predicting none.", "caveats": ["By our own rule, a cell is partly crystallised if its cations' strongest Bragg peak is over half a perfect crystal's. Glassy ones have 0.15 to 0.4 of it, and some lie between.", "The hybrid's gaps of these glasses can miss those of real films by about 2 eV either way. Silica's is 9.9 eV against a measured 8.9 (Afanas'ev and Stesmans, 2000), and MgO's barriers on GaN are 2.3 eV for holes and 0.1 for electrons, against a measured 1.2 and 2.8 (Supardan and colleagues, 2019)."], "quench_ps": 13.8, "partly_crystallised": false, "density_g_cm3": 3.99, "optical_permittivity_zz": 4.029, "gap_ev": {"r2scan": 4.275, "hse06": 5.367, "dielectric_dependent_pbe0": 6.096, "dielectric_dependent_pbe0_with_vibrations": 5.279}, "cations": {"Ga": {"anions_around": 4.778, "median_bond_angstrom": 1.914}, "Sc": {"anions_around": 6.0, "median_bond_angstrom": 2.12}}, "largest_force_left_ev_angstrom": 0.043, "structure_from_learned_potential": {"lattice_angstrom": [[11.128, 0.0, 0.0], [0.0, 11.128, 0.0], [0.0, 0.0, 11.128]], "sites_fractional": [["Ga", 0.2171, 0.7464, 0.3519], ["O", 0.5739, 0.7471, 0.8123], ["O", 0.4823, 0.5484, 0.9394], ["Ga", 0.5079, 0.228, 0.6149], ["O", 0.1738, 0.6635, 0.7566], ["O", 0.5044, 0.3601, 0.7165], ["O", 0.3043, 0.2363, 0.1647], ["Sc", 0.4235, 0.1466, 0.0582], ["O", 0.3241, 0.7752, 0.4805], ["O", 0.9728, 0.3438, 0.7014], ["O", 0.7071, 0.828, 0.0359], ["O", 0.6076, 0.0005, 0.8055], ["O", 0.7155, 0.5971, 0.0316], ["O", 0.0746, 0.7922, 0.518], ["Sc", 0.8307, 0.4543, 0.661], ["Ga", 0.4293, 0.9071, 0.4502], ["Sc", 0.4711, 0.9046, 0.8631], ["O", 0.3686, 0.4944, 0.404], ["Ga", 0.9416, 0.1468, 0.058], ["Sc", 0.3379, 0.5963, 0.8195], ["O", 0.8291, 0.6926, 0.4476], ["Ga", 0.5999, 0.7004, 0.9688], ["Sc", 0.0357, 0.9067, 0.1745], ["O", 0.2383, 0.2103, 0.9356], ["Sc", 0.7346, 0.5418, 0.4209], ["O", 0.8471, 0.2052, 0.4229], ["O", 0.4845, 0.4984, 0.1954], ["O", 0.1399, 0.8781, 0.0276], ["O", 0.5932, 0.0522, 0.0473], ["Sc", 0.0949, 0.4901, 0.7198], ["Sc", 0.4952, 0.4766, 0.554], ["O", 0.8989, 0.459, 0.4602], ["O", 0.2743, 0.693, 0.9718], ["O", 0.0309, 0.0328, 0.6019], ["Sc", 0.5077, 0.742, 0.6463], ["Sc", 0.1054, 0.7328, 0.9153], ["O", 0.6777, 0.4577, 0.5705], ["Sc", 0.2559, 0.0847, 0.2699], ["O", 0.0748, 0.3785, 0.2652], ["O", 0.5673, 0.8906, 0.5523], ["O", 0.1242, 0.2605, 0.5305], ["Sc", 0.7413, 0.9793, 0.9364], ["Ga", 0.2609, 0.1701, 0.5235], ["O", 0.5308, 0.2456, 0.1958], ["O", 0.834, 0.1483, 0.6928], ["Ga", 0.6533, 0.4844, 0.1701], ["Sc", 0.5914, 0.4023, 0.8913], ["Sc", 0.4178, 0.3391, 0.2899], ["Sc", 0.8986, 0.3528, 0.3021], ["O", 0.0051, 0.5878, 0.969], ["Sc", 0.1695, 0.0382, 0.9376], ["O", 0.1387, 0.5129, 0.5553], ["O", 0.9421, 0.5873, 0.6746], ["Sc", 0.3552, 0.5708, 0.0856], ["Sc", 0.4732, 0.6428, 0.3263], ["Sc", 0.343, 0.2876, 0.8147], ["O", 0.3179, 0.0301, 0.4463], ["Sc", 0.6835, 0.1999, 0.1153], ["O", 0.4798, 0.2717, 0.9342], ["O", 0.4172, 0.5907, 0.6648], ["O", 0.978, 0.315, 0.9975], ["O", 0.6633, 0.631, 0.2654], ["O", 0.8825, 0.5045, 0.1784], ["O", 0.5716, 0.6453, 0.4854], ["O", 0.6601, 0.0832, 0.2867], ["O", 0.2108, 0.4749, 0.0979], ["O", 0.3456, 0.9933, 0.956], ["O", 0.1146, 0.8921, 0.7928], ["O", 0.4831, 0.8032, 0.0442], ["O", 0.7515, 0.868, 0.2645], ["O", 0.7897, 0.1561, 0.961], ["O", 0.1175, 0.6129, 0.3419], ["Sc", 0.5879, 0.925, 0.1767], ["O", 0.3532, 0.1796, 0.6603], ["Sc", 0.9933, 0.621, 0.4984], ["Sc", 0.835, 0.0441, 0.2941], ["Sc", 0.7138, 0.0081, 0.6554], ["O", 0.7756, 0.4078, 0.8324], ["O", 0.202, 0.8871, 0.26], ["Sc", 0.3129, 0.8511, 0.1029], ["Sc", 0.7988, 0.7216, 0.1601], ["O", 0.8555, 0.2074, 0.1931], ["O", 0.5036, 0.3076, 0.4614], ["O", 0.8083, 0.9387, 0.5019], ["O", 0.3925, 0.0059, 0.1871], ["O", 0.9998, 0.9858, 0.3406], ["O", 0.2834, 0.2508, 0.3784], ["O", 0.0102, 0.1037, 0.8737], ["Sc", 0.8635, 0.474, 0.9946], ["Sc", 0.958, 0.2037, 0.5679], ["O", 0.2522, 0.4396, 0.8086], ["O", 0.6899, 0.3733, 0.0501], ["Sc", 0.158, 0.3007, 0.0804], ["O", 0.8331, 0.9217, 0.7852], ["Sc", 0.0559, 0.5618, 0.1726], ["O", 0.8862, 0.9917, 0.1059], ["Sc", 0.659, 0.2245, 0.3989], ["Sc", 0.1831, 0.4169, 0.4139], ["Sc", 0.887, 0.2451, 0.8343], ["Ga", 0.9747, 0.9206, 0.4894], ["O", 0.3708, 0.8394, 0.7235], ["O", 0.3286, 0.694, 0.2213], ["O", 0.9783, 0.7372, 0.1698], ["O", 0.1057, 0.1075, 0.1161], ["Ga", 0.979, 0.9874, 0.7559], ["O", 0.5174, 0.8348, 0.3264], ["O", 0.7058, 0.3901, 0.309], ["Sc", 0.2066, 0.8062, 0.653], ["Sc", 0.6937, 0.8125, 0.4254], ["O", 0.6269, 0.1369, 0.5607]]}, "structure_after_r2scan": {"lattice_angstrom": [[11.145, -0.064, -0.281], [-0.064, 10.904, -0.164], [-0.281, -0.164, 11.164]], "sites_fractional": [["Ga", 0.2136, 0.7442, 0.3596], ["O", 0.5019, 0.766, 0.8117], ["O", 0.4819, 0.5457, 0.9334], ["Ga", 0.5231, 0.2284, 0.6271], ["O", 0.1769, 0.6671, 0.747], ["O", 0.5186, 0.3774, 0.7056], ["O", 0.284, 0.2727, 0.2557], ["Sc", 0.4231, 0.1412, 0.0399], ["O", 0.3606, 0.7602, 0.4529], ["O", 0.9798, 0.3387, 0.6931], ["O", 0.683, 0.8352, 0.0221], ["O", 0.6142, 0.0174, 0.7928], ["O", 0.7086, 0.6092, 0.0255], ["O", 0.1021, 0.7766, 0.4907], ["Sc", 0.8393, 0.4492, 0.6563], ["Ga", 0.4357, 0.9177, 0.4449], ["Sc", 0.4477, 0.9606, 0.7919], ["O", 0.3815, 0.4906, 0.3957], ["Ga", 0.9366, 0.1344, 0.0565], ["Sc", 0.347, 0.6042, 0.8102], ["O", 0.855, 0.7222, 0.4518], ["Ga", 0.5721, 0.7085, 0.9612], ["Sc", 0.0321, 0.9084, 0.1785], ["O", 0.2484, 0.2095, 0.9749], ["Sc", 0.7431, 0.5574, 0.4126], ["O", 0.8726, 0.2189, 0.4379], ["O", 0.4928, 0.51, 0.1935], ["O", 0.1435, 0.8691, 0.0396], ["O", 0.5941, 0.0583, 0.05], ["Sc", 0.1092, 0.482, 0.7077], ["Sc", 0.5042, 0.476, 0.5476], ["O", 0.898, 0.4711, 0.441], ["O", 0.2766, 0.6884, 0.9666], ["O", 0.0368, 0.9714, 0.6031], ["Sc", 0.4766, 0.7482, 0.6191], ["Sc", 0.1079, 0.7274, 0.9126], ["O", 0.6908, 0.4416, 0.544], ["Sc", 0.2396, 0.0877, 0.2847], ["O", 0.0669, 0.3765, 0.2547], ["O", 0.5728, 0.8998, 0.553], ["O", 0.1719, 0.1771, 0.6939], ["Sc", 0.7365, 0.982, 0.9315], ["Ga", 0.2648, 0.1359, 0.5655], ["O", 0.5077, 0.2599, 0.1506], ["O", 0.8819, 0.1238, 0.6919], ["Ga", 0.6585, 0.5028, 0.1589], ["Sc", 0.5819, 0.3913, 0.883], ["Sc", 0.4495, 0.3457, 0.2891], ["Sc", 0.8986, 0.3537, 0.2935], ["O", 0.9966, 0.5973, 0.9767], ["Sc", 0.1684, 0.0301, 0.9534], ["O", 0.1421, 0.4723, 0.5405], ["O", 0.9566, 0.5825, 0.6625], ["Sc", 0.3535, 0.5678, 0.0795], ["Sc", 0.4691, 0.6556, 0.3212], ["Sc", 0.3065, 0.2626, 0.8135], ["O", 0.337, 0.0463, 0.4432], ["Sc", 0.6784, 0.2111, 0.1258], ["O", 0.4708, 0.2541, 0.9015], ["O", 0.4102, 0.5888, 0.6475], ["O", 0.9801, 0.3197, 0.0016], ["O", 0.6789, 0.6532, 0.2657], ["O", 0.8755, 0.5014, 0.1736], ["O", 0.5843, 0.6497, 0.4826], ["O", 0.662, 0.1336, 0.3045], ["O", 0.2046, 0.4761, 0.097], ["O", 0.3452, 0.9929, 0.9249], ["O", 0.1025, 0.8911, 0.8145], ["O", 0.4786, 0.7695, 0.0873], ["O", 0.7418, 0.8905, 0.2558], ["O", 0.7887, 0.1628, 0.9574], ["O", 0.129, 0.5938, 0.3393], ["Sc", 0.5791, 0.9195, 0.1618], ["O", 0.3981, 0.1396, 0.6786], ["Sc", 0.013, 0.605, 0.4886], ["Sc", 0.8277, 0.0594, 0.3221], ["Sc", 0.7227, 0.0075, 0.6523], ["O", 0.783, 0.4049, 0.8231], ["O", 0.2032, 0.889, 0.2726], ["Sc", 0.3099, 0.8412, 0.1173], ["Sc", 0.7955, 0.7443, 0.1465], ["O", 0.8601, 0.195, 0.194], ["O", 0.4992, 0.2935, 0.4657], ["O", 0.8003, 0.9564, 0.4887], ["O", 0.3688, 0.0185, 0.1708], ["O", 0.9876, 0.9739, 0.3433], ["O", 0.1622, 0.2105, 0.4535], ["O", 0.0103, 0.1001, 0.8947], ["Sc", 0.8547, 0.4774, 0.99], ["Sc", 0.0078, 0.1864, 0.5763], ["O", 0.2604, 0.4366, 0.8059], ["O", 0.6877, 0.3782, 0.0435], ["Sc", 0.1501, 0.3029, 0.1024], ["O", 0.825, 0.9122, 0.784], ["Sc", 0.0498, 0.5639, 0.168], ["O", 0.8894, 0.9675, 0.0754], ["Sc", 0.687, 0.2597, 0.4385], ["Sc", 0.201, 0.4097, 0.3844], ["Sc", 0.8982, 0.2451, 0.8377], ["Ga", 0.9567, 0.8788, 0.4735], ["O", 0.3428, 0.877, 0.6605], ["O", 0.3125, 0.6855, 0.2213], ["O", 0.9724, 0.7374, 0.1875], ["O", 0.1037, 0.1052, 0.1348], ["Ga", 0.9696, 0.9867, 0.7607], ["O", 0.5204, 0.8521, 0.3206], ["O", 0.6964, 0.3974, 0.2997], ["Sc", 0.1717, 0.8318, 0.6584], ["Sc", 0.6898, 0.8221, 0.4147], ["O", 0.6667, 0.1706, 0.593]]}, "run_times": ["r²SCAN and HSE06 on the channel's crystal in our DFT code (4 atoms): 11 s on 16 vCPUs (Intel Xeon).", "melt and quench of the insulator on the channel with PET-MAD, 10 runs (292 atoms): 1,107 to 1,439 s each on 16 vCPUs (AMD EPYC).", "r²SCAN relaxation of the stack in our DFT code, 10 runs (382 atoms): 378 to 1,199 s each on 16 vCPUs (Intel Xeon).", "melt, quench and vibrations of the glass with PET-MAD, on its energy's gradient, 6 runs (110 atoms): 4,109 to 4,244 s each on 4 vCPUs (AMD EPYC).", "r²SCAN relaxation of the glass in our DFT code, 6 runs (110 atoms): 87 to 909 s each on 16 vCPUs (AMD EPYC, Intel Xeon).", "levels of the glass in our DFT code, once with HSE06 and twice with dielectric-dependent PBE0, 6 runs (110 atoms): 271 to 632 s each on 16 vCPUs (AMD EPYC)."]}